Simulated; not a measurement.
{"formula": "Ta4Nb3", "space_group": "R-3m", "property": "orbital make-up of the electronic states", "method": {"name": "r²SCAN, with Löwdin's projections of the states", "program": "our DFT code", "known_error": "In our tests on 61 crystals, our DFT code and VASP agreed within 0.05 eV on a centre and 1 point on a share nine times in ten, but another choice of orbitals often changes a share by 10 to 60% of itself, and typically moves a centre by 0.1 eV, or by 0.3 for an early metal's d and 0.7 for a metal's p."}, "notes": ["Our DFT code projects the states on free atoms' orbitals, made orthogonal by Löwdin's method, and our own script averages over energy, so counts and shares are approximate.", "A shell's centre is the mean energy of the middle 80% of its filled states, over all its element's atoms, and its marks are the means around their 10% and 90% points. Its count includes its share of the bonds, so a formally empty shell has one too.", "Energies are from the Fermi level, and states are counted down to −17 eV. A shell may have gaps between its marks, so its centre is a mean and needn't be a level. Weight in a distant band can pull a mark far out, and the centre too.", "Densities of states are of both spins, and are converged to about 5%, except beside narrow peaks and in dips. Those at the Fermi level are averaged over about 0.1 eV, so beside a steep edge they take in its tail.", "The rest of the states lies in shells that aren't named, such as most elements' outer s, or in no orbital, as between the atoms. Most metals' empty p shells aren't projected on, so their neighbours' counts and shares take in part of that weight.", "These states are calculated without spin–orbit coupling, which would split Ta 5d."], "values": {"filled_shells": {"Ta 5d": {"electrons_per_atom": 4.0, "centre_eV": -1.67, "lower_mark_eV": -3.5, "upper_mark_eV": -0.3}, "Nb 4d": {"electrons_per_atom": 4.3, "centre_eV": -1.68, "lower_mark_eV": -3.6, "upper_mark_eV": -0.3}}, "states_at_the_fermi_level_per_eV_per_atom": 1.24, "mean_states_per_eV_per_atom_in_ranges_from_the_fermi_level": {"−1.5 to 0 eV": 1.54, "−0.3 to 0 eV": 1.58, "0 to 0.3 eV": 1.13, "0 to 1.5 eV": 0.62}, "shares_at_the_fermi_level_percent": {"Ta 5d": 50, "Nb 4d": 35, "the rest": 15}, "states_at_the_fermi_level_per_eV_per_atom_of_its_element": {"Ta 5d": 1.08, "Nb 4d": 1.02}}, "structure": {"cell": {"a": 4.67, "c": 20.072}, "sites": [["Ta", "6c", 0, 0, 0.2872], ["Ta", "6c", 0, 0, 0.4288], ["Nb", "3a", 0, 0, 0], ["Nb", "6c", 0, 0, 0.1432]], "relaxed_in": "r²SCAN", "starting_structure": "a calculated one from the Alexandria database"}, "ground_state": {"method": "r²SCAN", "program": "our DFT code", "energy_above_hull_meV_per_atom": 11, "magnetic_order": "none"}, "notes_on_the_results": {"notes": ["Within 1.5 eV of the Fermi level the density of states, per eV and atom and averaged over about 0.1 eV, is highest (2.20) at −1.45 eV. It stays above half of that from −1.68 to +0.18 eV, which reaches beyond those 1.5 eV. Within 1.5 eV of the Fermi level it is lowest (0.32) at +1.45 eV."]}, "run_times": {"this_property": ["Our DFT code, r²SCAN single point with density of states (7 atoms, 9×9×9 k-mesh, 17×17×17 k-mesh for the density of states): 17 s on 16 vCPUs (AMD EPYC)."]}}